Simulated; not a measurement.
{"material": "amorphous Ge₄₄Zr₃₁Nb₁₈Si₇ oxide", "nominal_atomic_percent": {"Ge": 14.24, "Nb": 5.83, "O": 67.64, "Si": 2.27, "Zr": 10.03}, "how_its_cells_were_made": "The learned potential PET-MAD-S 1.6 cooled 6 melts of about 100 atoms (starting temperature 3500 to 4200 K) at 76 to 92 K/ps, with its pressure corrected to DFT's, to 45% of their starting temperature, and then to 300 K in a few ps. VASP, in r²SCAN+rVV10 without spin, then relaxed each glass's atoms and volume at 0 K. Springs kept the hot anions from pairing. So fast a quench leaves more disorder than a real glass has, and the composition may really crystallise or unmix.", "cell": "Number 4 of 6. One cell's values scatter about the glass's.", "atoms_in_the_cell": {"Ge": 14, "Nb": 6, "O": 69, "Si": 3, "Zr": 10}, "structure": {"method": "A learned potential's quench, last relaxed in r²SCAN+rVV10 by our DFT code.", "cubic_cell_side_angstrom": 10.953, "positions_angstrom": {"Ge": [[8.44, 5.44, 6.14], [7.13, 3.45, 1.92], [9.09, 6.12, 1.72], [0.51, 7.49, 3.54], [7.17, 2.85, 7.41], [9.7, 1.95, 3.18], [5.57, 9.9, 0.74], [8.46, 3.47, 10.05], [7.46, 9.67, 9.4], [0.31, 1.78, 0.31], [4.7, 9.65, 5.61], [9.35, 10.3, 0.91], [2.32, 6.97, 0.95], [4.37, 6.63, 7.38]], "Nb": [[1.99, 10.0, 1.28], [5.67, 6.54, 1.34], [5.47, 1.53, 9.8], [10.93, 9.99, 9.07], [2.51, 10.94, 4.27], [7.43, 8.1, 6.26]], "O": [[1.93, 0.97, 0.77], [4.24, 4.97, 7.88], [4.65, 0.35, 4.99], [5.09, 3.02, 5.13], [7.81, 6.55, 4.97], [2.18, 3.42, 9.48], [3.91, 0.82, 9.12], [0.3, 8.47, 4.93], [3.16, 9.25, 4.84], [3.75, 9.77, 0.32], [4.58, 9.68, 7.33], [8.04, 2.56, 3.28], [3.85, 6.71, 1.8], [0.34, 1.15, 9.62], [8.71, 6.8, 7.3], [3.29, 3.76, 2.17], [2.69, 4.21, 4.96], [6.85, 10.85, 3.48], [5.99, 7.15, 7.13], [5.39, 0.71, 0.66], [9.9, 1.16, 1.46], [1.13, 10.5, 3.03], [5.73, 9.3, 9.99], [6.11, 4.93, 2.12], [5.67, 8.6, 1.95], [6.03, 8.71, 4.96], [3.11, 2.2, 6.72], [1.36, 5.5, 6.8], [7.62, 9.33, 7.66], [9.46, 9.37, 2.4], [8.02, 5.11, 9.77], [3.48, 10.9, 2.45], [1.2, 5.68, 1.57], [3.53, 6.66, 5.82], [0.99, 3.26, 1.05], [8.55, 9.14, 5.04], [9.6, 0.72, 4.35], [1.25, 0.25, 5.61], [10.09, 6.21, 0.23], [6.85, 0.44, 9.24], [0.01, 3.05, 3.49], [7.16, 4.38, 6.57], [7.28, 2.74, 0.24], [5.35, 5.98, 10.61], [1.6, 8.14, 2.31], [1.84, 10.3, 8.61], [9.95, 4.6, 6.13], [10.03, 6.6, 3.11], [8.68, 4.43, 1.75], [2.9, 1.96, 4.01], [10.11, 3.21, 10.59], [9.1, 10.4, 10.04], [0.58, 2.95, 7.37], [1.49, 6.09, 4.15], [2.52, 5.77, 10.48], [1.98, 8.36, 10.89], [8.53, 2.66, 8.49], [7.65, 7.12, 1.78], [5.73, 2.42, 2.56], [7.97, 8.07, 9.99], [7.23, 1.57, 6.26], [3.54, 7.54, 8.59], [4.49, 2.92, 10.9], [10.68, 8.2, 9.08], [10.72, 5.14, 8.74], [7.5, 10.08, 1.04], [0.18, 10.07, 0.38], [10.23, 10.39, 7.4], [5.81, 2.98, 8.58]], "Si": [[2.3, 5.7, 5.53], [0.16, 4.49, 7.28], [3.54, 2.81, 5.3]], "Zr": [[1.93, 1.79, 8.27], [9.16, 6.72, 9.33], [3.64, 9.43, 9.11], [0.69, 4.73, 10.62], [3.97, 4.55, 9.77], [3.92, 1.93, 1.77], [1.59, 4.17, 2.93], [6.36, 1.55, 4.46], [10.38, 10.21, 5.4], [7.52, 9.11, 3.08]]}}, "density": {"method": "The volume that VASP's r²SCAN+rVV10 gave after the learned potential's quench.", "known_error": "It was 4% from the measured density (root mean square) in 45 oxide glasses and dense films.", "g_per_cm3": 4.64}, "thermal_conductivity": {"method": "Calculated by the harmonic theory of Allen and Feldman, in r²SCAN+rVV10 without spin, by our plane-wave PAW DFT code. That relaxed the cell's atoms again at its volume, to 0.003 eV/Å, and found its force constants by perturbation theory, at 500 eV and Γ. They were interpolated to 4×4×4 wavevectors, with the long-ranged forces of the Born charges. A mode's diffusivity sums its couplings to the others by the heat flux, and we gave that sum's delta function a Gaussian's standard deviation of 1.2 meV, which is four spacings of the lower half of the modes. The modes have Bose–Einstein statistics, and the structure is frozen at every temperature. Anharmonicity, the long free paths of sound waves, any electrons' heat and a film's interfaces are left out.", "known_error": "It usually reads low, and it failed its check on films. For about 55 bulk oxide glasses at room temperature, it gave a median 0.8 of the measured value, and 0.65 to 1.1 for eight in ten. About a quarter of those were measured as diffusivities, which we multiplied by our own heat capacities. For 19 oxide and nitride films the median was 0.8 too, but that range was 0.5 to 1.6, and it predicted the changes between one laboratory's films no better than assuming none. In–Zn and In–Ga–Zn oxides read 0.45 to 0.75, and no oxide of Hf or Zr could be checked. Other temperatures are nearly unchecked, and the cold values can be much lower still, as Si₃N₄'s was at 100 K.", "at_300_k_w_per_m_k": 0.814, "along_x_y_and_z_at_300_k_w_per_m_k": [0.867, 0.791, 0.785], "by_temperature_w_per_m_k": {"100 K": 0.418, "150 K": 0.572, "200 K": 0.68, "250 K": 0.758, "300 K": 0.814, "400 K": 0.887, "500 K": 0.929, "600 K": 0.955}}, "dielectric_response": {"method": "Perturbation theory in r²SCAN+rVV10 by our DFT code, on a shifted 2×2×2 mesh, with the ions' part from the harmonic modes at Γ. One soft mode can dominate that part in a cell.", "known_error": "These weren't themselves checked against measurements. In 356 oxide cells both constants were a median 2% above those of a method in VASP, whose static constant erred by about 25% against measured oxides. That one was 1.6 to 1.8 times too high for five of nine films with much La or Zr, and only 0.4 to 0.6 of the four highest measured constants, those of Nb₂O₅, SrTa₂O₆, LaLuO₃ and a bismuth borate.", "electronic_dielectric_constant": 3.83, "static_dielectric_constant": 13.5, "mean_born_charges_e": {"Ge": 3.86, "Nb": 5.47, "O": -2.16, "Si": 3.68, "Zr": 5.12}}, "run_times": ["r²SCAN+rVV10 relaxation, perturbation theory with a field and Allen–Feldman sums in our DFT code (102 atoms): 567 s on 16 vCPUs (AMD EPYC)."]}